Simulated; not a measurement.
{"formula": "La2Bi4O9", "space_group": "C2", "property": "orbital make-up of the electronic states", "method": {"name": "r²SCAN, with Löwdin's projections of the states", "program": "our DFT code", "known_error": "In our tests on 61 crystals, our DFT code and VASP agreed within 0.05 eV on a centre and 1 point on a share nine times in ten, but another choice of orbitals often changes a share by 10 to 60% of itself, and typically moves a centre by 0.1 eV, or by 0.3 for an early metal's d and 0.7 for a metal's p."}, "notes": ["Our DFT code projects the states on free atoms' orbitals, made orthogonal by Löwdin's method, and our own script averages over energy, so counts and shares are approximate.", "A shell's centre is the mean energy of the middle 80% of its filled states, over all its element's atoms, and its marks are the means around their 10% and 90% points. Its count includes its share of the bonds, so a formally empty shell has one too.", "What a shell has below the lowest energy that is counted, as in the 2s bands of N, O and F, is left out, so its count can be short.", "Energies are from the valence-band top, and states are counted down to −12 eV, or −17 for Bi 6s. A shell may have gaps between its marks, so its centre is a mean and needn't be a level. Weight in a distant band can pull a mark far out, and the centre too.", "The shares of the highest filled and the lowest empty state are means over any states that are degenerate with them. Those within 0.3 eV can differ, since a flatter band nearby can outweigh that state.", "The rest of the states lies in shells that aren't named, such as most elements' outer s, or in no orbital, as between the atoms. Most metals' empty p shells aren't projected on, so their neighbours' counts and shares take in part of that weight.", "The d shell of La is wide enough to take in part of the neighbours' states, so its weight in the filled states can be too high.", "The f shell of La is empty in the free atom, so its count is mixed in from other states, and its weight in the filled states depends much on the projection.", "These states are calculated without spin–orbit coupling, which would split Bi 6p.", "The remaining notes are on the crystal's structure and ground state.", "The gap in r²SCAN is typically 20 to 30% too narrow, by our tests."], "values": {"filled_shells": {"La 5d": {"electrons_per_atom": 1.1, "centre_eV": -3.01, "lower_mark_eV": -4.6, "upper_mark_eV": -1.6}, "La 4f": {"electrons_per_atom": 0.2, "centre_eV": -1.94, "lower_mark_eV": -3.7, "upper_mark_eV": -0.9}, "Bi 6s": {"electrons_per_atom": 1.7, "centre_eV": -8.67, "lower_mark_eV": -10.2, "upper_mark_eV": -1.3}, "Bi 6p": {"electrons_per_atom": 1.4, "centre_eV": -3.71, "lower_mark_eV": -5.0, "upper_mark_eV": -1.5}, "O 2p": {"electrons_per_atom": 4.9, "centre_eV": -2.47, "lower_mark_eV": -4.9, "upper_mark_eV": -0.9}}, "shares_within_0.3_eV_of_the_valence_band_top_percent": {"O 2p": 77, "Bi 6s": 14, "Bi 6p": 5, "La 5d": 1, "La 4f": 1, "the rest": 2}, "shares_within_0.3_eV_of_the_conduction_band_bottom_percent": {"Bi 6p": 55, "O 2p": 25, "La 5d": 2, "Bi 6s": 2, "La 4f": 1, "the rest": 15}, "shares_of_the_highest_filled_state_percent": {"O 2p": 77, "Bi 6s": 15, "Bi 6p": 4, "La 5d": 1, "La 4f": 1, "the rest": 2}, "shares_of_the_lowest_empty_state_percent": {"Bi 6p": 54, "O 2p": 28, "La 5d": 2, "Bi 6s": 1, "La 4f": 1, "the rest": 16}}, "structure": {"cell": {"a": 18.259, "b": 4.041, "c": 6.92, "beta": 97.52}, "sites": [["La", "4c", 0.2437, 0, 0.751], ["Bi", "4c", 0.0774, 0.5328, 0.8745], ["Bi", "4c", 0.0857, 0.997, 0.347], ["O", "2a", 0, 0.9271, 0], ["O", "4c", 0.1024, 0.9452, 0.6813], ["O", "4c", 0.1066, 0.5106, 0.2102], ["O", "4c", 0.1959, 0.4992, 0.9106], ["O", "4c", 0.2016, 0.0071, 0.3874]], "relaxed_in": "r²SCAN", "starting_structure": "a calculated one from the Alexandria database"}, "ground_state": {"method": "r²SCAN", "program": "our DFT code", "energy_above_hull_meV_per_atom": 58, "magnetic_order": "none"}, "run_times": {"this_property": ["Our DFT code, r²SCAN single point with density of states (15 atoms, 196 k-points, 1,568-point k-mesh for the density of states): 1.9 min on 16 vCPUs (AMD EPYC)."]}}